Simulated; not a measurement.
{"formula": "Cu5Te2Se2", "space_group": "C2/m", "property": "plasma frequency and Fermi velocity", "method": {"name": "r²SCAN", "program": "The DFT code and BoltzTraP2 26.3.1", "known_error": "In our tests on 28 metals, its plasma frequencies missed the measured ones by 13% in the median and were mostly too high, most of all in the magnets Fe and FeSn, at 1.7 and 2.6 times the measured."}, "notes": ["BoltzTraP2 interpolated the bands from 896 irreducible k-points. The sums over the Fermi surface are at 300 K, without spin–orbit coupling. The plasma frequency is Drude's, unscreened. All electrons are taken to have one mean free path λ, which isn't calculated. Correlations that make electrons heavier are left out."], "structure": {"cell": {"a": 14.223, "b": 3.971, "c": 6.753, "beta": 106.48}, "sites": [["Cu", "2a", 0, 0, 0], ["Cu", "4i", 0.2009, 0, 0.5533], ["Cu", "4i", 0.3067, 0, 0.9654], ["Te", "4i", 0.3897, 0, 0.6709], ["Se", "4i", 0.1273, 0, 0.8385]], "relaxed_in": "r²SCAN", "starting_structure": "a calculated one from the Alexandria database"}, "values": {"plasma_frequency_eV": 3.3, "rms_fermi_velocity_1e5_m_per_s": 3.64, "resistivity_times_mean_free_path_1e-16_ohm_m2": 17.5, "lowest_plasma_frequency_eV": 2.31, "highest_plasma_frequency_eV": 4.07, "resistivity_times_mean_free_path_along_best_axis_1e-16_ohm_m2": 11.6, "resistivity_times_mean_free_path_along_worst_axis_1e-16_ohm_m2": 34.5}, "ground_state": {"method": "r²SCAN", "program": "dft", "energy_above_hull_meV_per_atom": 68, "magnetic_order": "none"}, "notes_on_the_results": {"notes": ["The plasma frequency is 4.07 eV along b, 3.28 at 10° from c and 2.31 at 10° from the normal to the bc plane, with a root mean square of 3.30. On their own k-mesh, these sums have 0.64 states per eV and atom at the Fermi level.", "The resistivity times λ is 11.6 × 10⁻¹⁶ Ω m² along b, 17.8 at 11° from c and 34.5 at 11° from the normal to the bc plane, with a harmonic mean of 17.5."]}, "run_times": {"this_property": ["r²SCAN single point with band energies, 5 runs (9 atoms, 240 k-points): from 10 s (bands at 121 k-points) to 29 s (bands at 338 k-points) on 16 vCPUs, summing to 1.8 min.", "BoltzTraP2, band interpolation and Boltzmann transport, 3 runs (9 atoms): from 4 s (6 bands, 121 irreducible k-points) to 5 s (7 bands, 896 irreducible k-points) on 4 vCPUs (AMD EPYC), summing to 13 s.", "Together these used 30 vCPU-minutes."]}}